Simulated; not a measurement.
{"formula": "MgF2", "space_group": "Pbcn", "property": "point defect", "of": {"defect": "Al on Mg's site"}, "method": {"name": "r²SCAN supercell at one k-point, searched from several starting structures in PBEsol, corrected for its size, and set against HSE06's band edges", "program": "VASP 6.6.1, with our DFT code for the band edges and the permittivity, and pydefect 0.10.1 for the correction", "known_error": "Twenty donors' levels were 0.15 eV from measured ones on average, but the seven deeper than 0.1 eV were 0.4 off and the worst 1.4; formation energies were 0.5 eV off for Schottky and Frenkel pairs, nearly all in halides, and a like calculation of neutral oxygen vacancies was 0.8 eV off."}, "notes": ["Charges from +1 to −1 were calculated, in a supercell of 96 atoms whose images lie 10.7 Å apart. There, at one mean-value k-point, away from Γ, VASP relaxed nine defect structures with PBEsol, and then, with r²SCAN, the best at each charge that the defect held. A relaxation stops, often at its first step in the second functional, once it is predicted to gain under 4 meV more in the first or 8 meV in the second, and that gain is counted. One that runs out of steps may have up to 50 meV left. The size correction (after Kumagai and Oba) uses a static permittivity of 5.3 to 5.5 by axis.", "The remaining notes are on the crystal's structure and ground state.", "The gap of a halide in r²SCAN is typically 25 to 35% too narrow, by our tests."], "caution": "Some of these results are doubtful; see the notes after them.", "structure": {"cell": {"a": 4.582, "b": 5.554, "c": 5.045}, "sites": [["Mg", "4c", 0, 0.1565, 0.25], ["F", "8d", 0.2297, 0.1151, 0.5822]], "relaxed_in": "r²SCAN", "starting_structure": "a calculated one from the Materials Cloud three-dimensional crystals database, as copied in the data set Massive Atomic Diversity"}, "values": {"host_band_gap_eV": 9.66, "stable_charges": [1, 0], "further_charges_may_be_stable": true, "transition_levels": [{"charges": "+1/0", "above_valence_band_eV": null, "below_conduction_band_eV": null}], "formation_energy_with_fermi_level_at_valence_band_top_eV": {"+1": -6.33, "0": null, "-1": 12.53}, "formation_energy_with_fermi_level_in_mid_gap_eV": -1.5, "growth_for_these_energies": {"favours_the_defect": "most", "chemical_potentials_from_elements_at_0_K_eV": {"Al": 0.0, "Mg": -1.16}, "in_equilibrium_with": ["elemental Al", "solid AlF₃ from the Materials Project"]}, "unpaired_electrons": {"+1": 0, "0": 1}}, "ground_state": {"method": "r²SCAN", "program": "our DFT code", "energy_above_hull_meV_per_atom": 7, "magnetic_order": "none"}, "notes_on_the_results": {"notes": ["Aligned by the mean electrostatic potential, HSE06's valence-band top lies 1.11 eV below r²SCAN's, and its conduction-band bottom 0.31 eV above r²SCAN's, whose gap is 8.25 eV with the supercell's settings. Unless it is said below, a deep level stays put while those edges move, so its depth changes by that edge's shift.", "It isn't known whether the defect can turn negative.", "At a charge of +1, it has 6 F at 1.81 to 1.87 Å, where Mg had 6 F at 1.96 to 2.02 Å. At a charge of 0 the defect has the localised electron. 47% of its orbital is on one Al, with 34% in all on four F nearby. The Al's 6 bonds to F, of 1.81 to 1.87 Å, lengthen by between 0.11 and 0.27 Å.", "At a charge of −1 it or the atoms near it can rearrange, but the best such structure that was found misses being stable by 0.61 eV where it comes nearest: it has 6 F at 2.09 to 2.49 Å, where Mg had 6 F at 1.96 to 2.02 Å.", "The following capture's numbers are only for information, and aren't settled, since the energy of one of its two charges isn't. At a charge of 0 the defect can capture a hole from the valence-band top, which frees 8.59 eV. The atoms then move, by 2.7 amu^½ Å in mass-weighted distance, and give 2.78 eV to phonons, so the emission peaks at 5.80 eV. Of that relaxation, 0.64 eV is the correction for the cell's size, mostly for the ions' polarisation beyond it. The motion and its forces are only those within the cell. By the forces that set off that motion, the phonons' mean energy is 53 meV, and so the Huang–Rhys factor is 52. That makes the band 0.91 eV wide at half its height in the cold, and 1.03 eV at 300 K. The two states' parabolas cross 3.0 eV up, which is the classical barrier to capture without light. Any error in HSE06's gap passes into these energies.", "At a charge of 0 the electron is loosely trapped. In our tests such ones came out up to 1.1 eV deeper than in HSE06, so that charge's energy and levels aren't settled.", "These numbers aren't settled, and are only for information. With the Fermi level at the valence-band top, the formation energy came out at 2.26 eV at a charge of 0. A localised carrier's energy is from an orbital of the distorted cell without it, and moves with its band edge from r²SCAN to HSE06. Counted from the valence-band top, the runs put the level (+1/0) at 8.59 eV.", "F₂ is taken as no richer than at 1000 K and 1 bar, and all else is at 0 K. With the Fermi level less than 6.33 eV above the valence-band top its energy is below zero, so it would form until it had pushed the Fermi level back.", "Only the nearest neighbours are listed, so longer bonds may be left out. HSE06 often makes so wide a gap too narrow, by a few tenths of an eV or, in the widest, by over 2 eV, so levels may lie further from one edge or both than is given, and one just inside the true gap may be missed. The edges' error also passes into the formation energies of charged states, and of those with a shallow or localised carrier.", "The remaining notes are on the crystal's structure and ground state.", "The crystal lies 7 meV per atom above another structure of this formula, one from the Materials Project in space group P4_2/mnm."]}, "run_times": {"this_property": ["Our DFT code, r²SCAN single point (12 atoms, 72 k-points): 3 s on 4 vCPUs (AMD EPYC 9R05).", "Our DFT code, HSE06 single point with band energies (12 atoms, 54 k-points, bands at 1 k-point): 17 s on 16 vCPUs (AMD EPYC).", "Our DFT code, r²SCAN single point with band energies (12 atoms, 192 k-points, bands at 4 k-points): 9 s on 4 vCPUs (AMD EPYC).", "Our DFT code, r²SCAN DFPT Γ-point phonons, permittivity and Born charges with their ground state (12 atoms, 72 k-points, further k-points of its own for the field's response): 13 s on 16 vCPUs (AMD EPYC).", "pydefect, finite-size charge corrections, 11 runs: 2 to 3 s each on 4 vCPUs (AMD EPYC), summing to 32 s.", "Its runs, timed or not, include those on the perfect crystal, and any on an element, but not those behind its hull of competing phases."]}}